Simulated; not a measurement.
{"formula": "Cs2AgI3", "space_group": "Pnma", "property": "relaxed structure and formation energy", "method": {"name": "r²SCAN+rVV10", "program": "our DFT code"}, "notes": ["A learned potential took the relaxation's first steps, and DFT finished it. No distortion of lower symmetry was looked for, except any that an order of spins or orbitals brings, so the crystal may be unstable against one.", "The values with spin–orbit coupling rest on a further run, with no atom moved. All the others leave it out. In our tests on six compounds, our DFT code and VASP differed by 0.01 eV per atom on average in the coupling's effect on the formation energy.", "The hull is built from a list of measured and predicted phases of these elements, in the same method. Most of those were relaxed by a learned potential and then loosely by DFT, which in a few left the potential's cell as it was.", "In our tests the cohesive energies of 22 transition metals missed by 0.4 eV per atom on average, and a compound carries its elements' errors in proportion.", "A label such as Cs1 counts that element's sites, in the structure's order.", "The formation energy is relative to bcc Cs, fcc Ag and solid I₂.", "Our list of phases has no other structure of this formula, so none was compared.", "r²SCAN+rVV10 puts Cu's and Ag's filled d levels too high, so such a compound's gap is typically 1 to 2 eV too narrow, and can close.", "With spin–orbit coupling a gap in r²SCAN+rVV10 is usually too narrow, so it needn't be nearer the real one than the gap without."], "caution": "Some of these results are doubtful; see the notes after them.", "structure": {"cell": {"a": 14.504, "b": 4.909, "c": 15.224}, "sites": [["Cs", "4c", 0.0151, 0.25, 0.1773], ["Cs", "4c", 0.1783, 0.25, 0.5185], ["Ag", "4c", 0.2565, 0.25, 0.8082], ["I", "4c", 0.1314, 0.25, 0.9517], ["I", "4c", 0.2771, 0.25, 0.2132], ["I", "4c", 0.4435, 0.25, 0.8645]], "relaxed_in": "r²SCAN+rVV10", "before_relaxation": {"source": "a measured one from the Crystallography Open Database", "space_group": "Pnma", "cell": {"a": 14.39, "b": 5.02, "c": 15.16}, "sites": [["Cs", "4c", 0.012, 0.25, 0.173], ["Cs", "4c", 0.172, 0.25, 0.52], ["Ag", "4c", 0.252, 0.25, 0.803], ["I", "4c", 0.133, 0.25, 0.948], ["I", "4c", 0.277, 0.25, 0.209], ["I", "4c", 0.435, 0.25, 0.862]]}}, "values": {"formation_energy_eV_per_atom": -1.297, "energy_above_hull_meV_per_atom": 0, "cohesive_energy_eV_per_atom": 2.81, "band_gap_eV": 3.17, "gap_is_direct": true, "least_direct_gap_eV": 3.17, "density_g_per_cm3": 4.62, "volume_Å3_per_atom": 45.17, "magnetic_order": "none", "formation_energy_with_spin_orbit_eV_per_atom": -1.284, "band_gap_with_spin_orbit_eV": 2.95, "least_direct_gap_with_spin_orbit_eV": 2.95, "dimensions_of_bonding": 3, "is_polar": false, "nearest_neighbours_Å": {"Ag–I": 2.84, "Cs–I": 3.79}, "neighbours": {"Cs1": "7 I at 3.79 to 3.84 Å", "Cs2": "7 I (4 at 3.83, 1 at 3.84 and 2 at 3.90 Å)", "Ag": "4 I (1 at 2.84, 1 at 2.85 and 2 at 2.89 Å) [AgI₄ tetrahedron, angles 106 to 116°]", "I1": "1 Ag at 2.84 Å and 5 Cs (2 at 3.79 and 3 at 3.83 Å)", "I2": "2 Ag at 2.89 Å (116° apart) and 4 Cs (1 at 3.83, 1 at 3.84 and 2 at 3.90 Å)", "I3": "1 Ag at 2.85 Å and 5 Cs (2 at 3.81, 2 at 3.83 and 1 at 3.84 Å)"}, "lowest_mixture_of_other_formulas": [{"formula": "CsI", "space_group": "Pm-3m", "share_of_atoms": 0.5, "formation_energy_eV_per_atom": -1.802, "structure_is_from": "the Materials Project"}, {"formula": "CsAg2I3", "space_group": "Pnma", "share_of_atoms": 0.5, "formation_energy_eV_per_atom": -0.788, "structure_is_from": "the Materials Project"}], "energy_above_that_mixture_meV_per_atom": -2}, "measured": ["Measured at an unlisted temperature: a = 14.390 Å, b = 5.020 Å and c = 15.160 Å (Brink and MacGillavry, Acta Crystallographica, 1949; COD 2310064). The relaxed volume is 1.0% smaller. In the measured cell, the relaxed fractional coordinates put every atom within 0.13 Å of its measured place.", "Measured: volume 45.63 Å³/atom (diffraction)."], "notes_on_the_results": {"notes": ["Through its 4 I, Ag shares corners with 2 Ag (Ag–I–Ag 116°). That count leaves out Cs.", "The relaxed crystal is itself among the listed phases, one from the Materials Project, and the Materials Project or the COD lists a sample in its space group.", "No moments survive from a start with parallel spins.", "The band gap is direct, at Γ.", "Its band edges weren't searched for again with spin–orbit coupling, so its gap with that may be too wide."], "on_the_method": {"known_error": "On compounds with a large volume per atom in our tests, it missed measured formation enthalpies by 0.06 eV per atom and volumes by 1.7% on average. Its competing phases and elements may have used any of our builds. Put on one zero, their energies agreed within 0.13 meV per atom in nine of ten, but about one magnetic run in fifty ended in another state."}}, "run_times": {"relaxation_and_ground_state": ["The learned potential PET-MAD, first guess at the structure, which DFT may not use (24 atoms): 11 s on 4 vCPUs (Intel Xeon).", "Our DFT code, r²SCAN+rVV10 single point (24 atoms, 12 k-points, spin-polarised): 19 s on 16 vCPUs (AMD EPYC).", "Our DFT code, r²SCAN+rVV10 single point (24 atoms, 6 k-points): 24 s on 4 vCPUs (AMD EPYC).", "Our DFT code, r²SCAN+rVV10 relaxation, 2 runs (24 atoms): 15 s (40 k-points, 2 steps) and 21 s (12 k-points, 6 steps) on 16 vCPUs (AMD EPYC).", "Our DFT code, r²SCAN+rVV10 single point with band energies, 2 runs (24 atoms, 12 k-points): 12 s (bands at 4 k-points) and 25 s (bands at 19 k-points) on 16 vCPUs (AMD EPYC).", "Our DFT code, r²SCAN+rVV10+SOC single point with band energies (24 atoms, 6 k-points, bands at 9 k-points): 32 s on 16 vCPUs (AMD EPYC).", "Together these used 35 vCPU-minutes."]}}